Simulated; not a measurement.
{"formula": "Mg3HgTe4", "space_group": "P-43m", "property": "piezoelectric response", "method": {"name": "r²SCAN+rVV10, from the Berry phases and stresses of strained cells, the Born charges and the vibrations at Γ, at 0 K, with the response to a field in r²SCAN", "program": "dft", "known_error": "In our tests of r²SCAN on three crystals like wurtzite, d₃₃ was 2 to 20% from the measured one, and a soft crystal's coefficients, or those whose electrons' and atoms' parts largely cancel, can be much further off."}, "notes": ["The coefficients are the independent ones of one domain, in Voigt's notation, with x along a and y in the plane of a and b. e is for a held strain, and d for a free crystal.", "The values leave out spin–orbit coupling.", "The remaining notes are on the crystal's structure and ground state.", "The gap in r²SCAN+rVV10 is typically 20 to 30% too narrow, by our tests.", "With spin–orbit coupling a gap in r²SCAN+rVV10 is usually too narrow, so it needn't be nearer the real one than the gap without."], "caution": "Some of these results are doubtful; see the notes after them.", "structure": {"cell": {"a": 6.46}, "sites": [["Mg", "3c", 0, 0.5, 0.5], ["Hg", "1a", 0, 0, 0], ["Te", "4e", 0.2538, 0.2538, 0.2538]], "relaxed_in": "r²SCAN+rVV10", "starting_structure": "a calculated one, made by putting other elements into a structure from the Materials Project or the Crystallography Open Database and relaxing it with the learned potential PET-OMat"}, "values": {"largest_longitudinal_e_C_per_m2": 0.16, "largest_longitudinal_d_pC_per_N": 4.2, "largest_shear_d_pC_per_N": 7.2, "size_of_hydrostatic_d_pC_per_N": 0.0, "largest_longitudinal_g_mV_m_per_N": 46.7, "largest_thickness_coupling_k2_percent": 0.4, "largest_shear_thickness_coupling_k2_percent": 1.1, "largest_clamped_film_e31f_C_per_m2": 0.14, "largest_harvesting_figure_GPa": 0.2, "e_C_per_m2": {"e14": 0.13}, "d_pC_per_N": {"d14": 7.2}, "elastic_constants_GPa": {"C11": 49.8, "C12": 34.5, "C44": 18.6}}, "ground_state": {"method": "r²SCAN+rVV10", "program": "dft", "energy_above_hull_meV_per_atom": 10, "magnetic_order": "none"}, "notes_on_the_results": {"notes": ["The longitudinal e is largest in size along [111], at +0.16 C/m². Of that, −0.60 comes from the electrons with the atoms held, and +0.76 from the atoms' shifts, to which the vibration at 247 cm⁻¹ (84% Mg and 16% Te, by kinetic energy) gives +0.44.", "A plate's most nearly longitudinal thickness vibration has a coupling k² of up to 0.4%, with the plate's normal along [111]. Along it, the static permittivity with the cell held is 10.0, and the stiffness against stretching is 64 GPa. A shear thickness vibration's k² is up to 1.1%, with the normal along [110].", "In a film that its substrate holds in the plane, the transverse coefficient e₃₁,f, which is the charge on its faces for a stretch in the plane, is up to 0.14 C/m² in size, with the film's normal along [111]. The harvesting figure e₃₁,f²/ε is up to 0.2 GPa, with the normal along [111], where the film's relative permittivity is 10.0.", "In size, the largest longitudinal d is 4.2 pC/N, along [111]. The largest voltage coefficient g of a plate with electrodes on its faces, which is d over the free crystal's permittivity, both along its normal, is 46.7 mV m/N, along [111]. The largest shear coefficient of any cut is 7.2 pC/N in size, with the field along [001], and the shear in the plane normal to the field. The crystal isn't polar, so an equal pressure on all sides gives no polarisation.", "The electrons' and the atoms' parts largely cancel, so e and the figures that follow from it are rough."]}, "run_times": {"this_property": ["r²SCAN+rVV10 finite-difference Γ-point phonons with their ground state (8 atoms, 54 k-points): 86 s on 16 vCPUs (Intel Xeon).", "r²SCAN DFPT permittivity and Born charges with their ground state (8 atoms, 54 k-points, 96-point k-mesh for the field's response in a reduced basis): 2.9 min on 4 vCPUs (Intel Xeon).", "r²SCAN+rVV10 single point with Berry-phase polarisation, 3 runs (8 atoms, 5×5×5 k-mesh): 35 to 72 s each on 4 vCPUs (Intel Xeon), summing to 2.9 min.", "Together these used 46 vCPU-minutes."]}}